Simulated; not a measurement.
{"material": "ScSb on Si(111)", "family": "metallic compounds on silicon and germanium", "design": {"semiconductor": "Si", "face": "(111)", "contact": "ScSb"}, "name": "ScSb on Si(111)", "semiconductor": "Si", "semiconductor_face": "(111)", "contact": "ScSb", "contact_structure": "relaxed from COD 1527139", "contact_space_group": "Fm-3m", "spin": "none, so any magnetic order is left out", "terminating_element": null, "segregated_element": null, "method": "Periodic cells of alternating semiconductor and contact, each with two interfaces and its own orientation of the contact, which takes the strain. The learned potential PET-MAD chose each cell's endings and arrangement. Our DFT code then relaxed all but the semiconductor's middle in r²SCAN (with that build's own PAW datasets, at 480 eV). That build's own runs of the bulk crystals set its energies and levels against tables of the crystals' lattices, energies of formation and HSE06 band edges. Those tables and the comparison with measurements were made beforehand, with older builds of our DFT code. The potential searched the cell twice, on slabs with 6 and with 12 Å of the contact, and the first structure was kept unless the second was over 0.02 J/m² lower by that potential. A barrier joins r²SCAN's Fermi level to the bulk's HSE06 band edges through the electrostatic potential in that middle, with spin–orbit coupling in the valence edge. It and the interface energy are means of the cell's two interfaces. The interface energy is against the bulk semiconductor and the strained contact, whose strain energy is the learned potential's, at the chemical potentials given, which are in the middle of any range that is left free, and against the pure element for any added atoms. That with no reservoir has each cell at the potentials that favour it least, of those that the two crystals allow. A relaxation has settled once its forces are under 0.12 eV/Å and the next step promises under 0.03 eV, or once they are under 0.35 eV/Å and two steps have gained under 0.03 eV.", "check_against_measurements": {"summary": "This method failed its comparison with measurements on such contacts. Against published barriers of 12 compound contacts on Si and Ge, half of them sputtered nitrides and most with one reading, it was 0.30 eV off (root mean square). The difference between two contacts was 0.36 eV off, which is worse than the 0.26 eV of predicting none, and had the right sign in only 7 of 18 pairs that differ by 0.2 eV or more. Three of the nitrides, including the worst miss, had an amorphous layer at the interface, which the calculation lacks, but it fails without them too. SiGe and interface energies are unchecked. So these values are this method's, and aren't known to be a real contact's.", "properties": {}}, "notes": ["with one cell, the barrier is that of the arrangement found, and another search could give a different one", "every interface is clean and at 0 K; the search lets the outer 3 to 4 Å of each crystal mix, which for a reactive metal can take up most or all of the contact, as that may be only 11 Å thick", "the search is short and can miss the lowest arrangement, and the barriers have no image lowering or band bending", "the k-mesh is shifted to leave out the zone's centre, so states at a band's very edge aren't sampled; a negative barrier means that the Fermi level lies in the band, and its size is rough", "VASP supplied the band edges' small steps from the k-mesh to the true extrema, and the spin–orbit shift"], "caution": "Some of these results are doubtful; see the notes after them.", "electron_barrier_eV": 0.27, "hole_barrier_eV": 0.85, "hse06_band_gap_eV": 1.12, "interface_energy_J_per_m2": 0.57, "interface_energy_with_no_reservoir_J_per_m2": 1.64, "values_are": "means over the cells", "cells_without_a_result": 0, "barrier_standard_error_eV": 0.16, "barrier_standard_error_is": "from the difference between a cell's two interfaces", "chemical_potentials_against_the_elements_eV": {"Si": 0.0, "Sc": -1.14, "Sb": -1.14}, "cells": [{"contact_face": "(111)", "contact_strains_percent": [6.8, 6.8], "area_angstrom2": 51.3, "formula": "Sb12Sc18Si53", "electron_barrier_eV": 0.27, "hole_barrier_eV": 0.85, "interface_energy_J_per_m2": 0.57, "rough_electron_barriers_at_the_semiconductors_upper_and_lower_faces_from_the_field_in_its_middle_eV": [0.11, 0.44], "k_mesh": [4, 4, 1], "largest_force_eV_per_angstrom": 0.115, "relaxation_settled": true, "thickest_mixed_layer_angstrom": 0.3, "contact_atoms": 30, "contact_atoms_over_3.6_angstrom_from_the_semiconductors": 20, "structure_from_the_learned_potential": {"lattice_angstrom": [[7.693, -0.0, 0.0], [-3.846, 6.662, 0.0], [0.236, 1.526, 35.758]], "species": ["Sc", "Sc", "Sc", "Sb", "Sb", "Sb", "Sc", "Sc", "Si", "Si", "Sc", "Sc", "Si", "Si", "Si", "Si", "Si", "Si", "Si", "Si", "Si", "Si", "Si", "Si", "Si", "Si", "Si", "Si", "Si", "Si", "Si", "Si", "Si", "Si", "Si", "Si", "Si", "Si", "Si", "Si", "Si", "Si", "Si", "Si", "Si", "Si", "Si", "Si", "Si", "Si", "Si", "Si", "Si", "Si", "Si", "Si", "Si", "Si", "Si", "Si", "Sc", "Sc", "Sc", "Si", "Si", "Si", "Sc", "Sc", "Sb", "Sb", "Sb", "Sc", "Sc", "Sc", "Sb", "Sb", "Sb", "Sc", "Sc", "Sc", "Sb", "Sb", "Sb"], "cartesian_positions_angstrom": [[-0.187, 4.95, -14.247], [3.636, 3.074, -14.13], [7.269, 0.69, -14.07], [2.452, 0.566, -12.979], [-1.603, 3.024, -12.372], [2.117, 5.24, -12.268], [1.176, 2.615, -11.377], [-0.496, 5.17, -10.503], [3.286, 1.229, -10.488], [1.018, 0.065, -10.481], [3.988, 4.049, -10.275], [6.037, 0.959, -10.253], [1.805, 3.309, -8.498], [-1.866, 3.339, -8.364], [3.897, 0.098, -8.223], [3.931, 6.547, -8.218], [0.016, 4.491, -7.476], [1.926, 1.165, -7.447], [3.796, 4.313, -7.461], [5.878, 1.121, -7.446], [1.923, 1.11, -5.104], [-0.0, 4.442, -5.104], [5.77, 1.11, -5.104], [3.846, 4.442, -5.104], [3.846, 2.221, -4.318], [1.923, 5.552, -4.318], [-0.0, 2.221, -4.318], [-1.923, 5.552, -4.318], [3.846, 2.221, -1.963], [1.923, 5.552, -1.963], [-0.0, 2.221, -1.963], [-1.923, 5.552, -1.963], [-1.923, 3.331, -1.178], [-3.846, 6.662, -1.178], [1.923, 3.331, -1.178], [0.0, 6.662, -1.178], [-1.923, 3.331, 1.178], [-3.846, 6.662, 1.178], [1.923, 3.331, 1.178], [0.0, 6.662, 1.178], [0.0, 4.442, 1.963], [1.923, 1.11, 1.963], [3.846, 4.442, 1.963], [5.77, 1.11, 1.963], [0.0, 4.442, 4.318], [1.923, 1.11, 4.318], [3.846, 4.442, 4.318], [5.77, 1.11, 4.318], [1.923, 5.552, 5.104], [3.846, 2.221, 5.104], [-1.923, 5.552, 5.104], [0.0, 2.221, 5.104], [-0.004, 2.221, 7.429], [-1.889, 5.445, 7.467], [1.986, 5.641, 7.469], [3.73, 2.242, 7.469], [3.836, 0.002, 8.283], [5.719, 3.173, 8.309], [1.804, 3.451, 8.31], [0.154, 0.038, 8.308], [1.971, 6.624, 10.378], [2.878, 1.73, 10.389], [-1.032, 4.966, 10.39], [5.412, 2.655, 10.624], [1.496, 3.964, 10.626], [0.745, 0.04, 10.627], [3.831, 4.44, 12.2], [-0.017, 2.219, 12.249], [2.475, 6.652, 13.563], [2.584, 2.165, 13.565], [-1.28, 4.493, 13.576], [5.094, 2.195, 15.174], [-2.564, 6.662, 15.174], [1.262, 4.453, 15.17], [3.823, 4.448, 16.81], [-0.02, 6.647, 16.821], [-0.023, 2.22, 16.8], [2.557, 2.206, 18.378], [-1.318, 4.423, 18.398], [2.544, 6.677, 18.412], [-2.603, 6.71, 20.066], [5.088, 2.24, 20.064], [1.296, 4.353, 20.04]]}, "structure_relaxed_in_r2scan": {"lattice_angstrom": [[7.693, 0.0, 0.0], [-3.846, 6.662, 0.0], [0.251, 1.476, 35.702]], "species": ["Sc", "Sc", "Sc", "Sb", "Sb", "Sb", "Sc", "Sc", "Si", "Si", "Sc", "Sc", "Si", "Si", "Si", "Si", "Si", "Si", "Si", "Si", "Si", "Si", "Si", "Si", "Si", "Si", "Si", "Si", "Si", "Si", "Si", "Si", "Si", "Si", "Si", "Si", "Si", "Si", "Si", "Si", "Si", "Si", "Si", "Si", "Si", "Si", "Si", "Si", "Si", "Si", "Si", "Si", "Si", "Si", "Si", "Si", "Si", "Si", "Si", "Si", "Sc", "Sc", "Sc", "Si", "Si", "Si", "Sc", "Sc", "Sb", "Sb", "Sb", "Sc", "Sc", "Sc", "Sb", "Sb", "Sb", "Sc", "Sc", "Sc", "Sb", "Sb", "Sb"], "cartesian_positions_angstrom": [[-0.229, 5.018, -14.281], [3.63, 3.089, -14.163], [7.263, 0.694, -14.102], [2.392, 0.629, -13.022], [-1.614, 3.012, -12.41], [2.11, 5.265, -12.312], [1.142, 2.65, -11.427], [-0.504, 5.273, -10.62], [3.291, 1.274, -10.565], [0.994, 0.107, -10.464], [4.008, 4.064, -10.311], [6.015, 0.957, -10.253], [1.814, 3.291, -8.518], [-1.851, 3.348, -8.374], [3.934, 0.046, -8.224], [3.929, 6.528, -8.216], [0.047, 4.475, -7.45], [1.953, 1.131, -7.468], [3.798, 4.296, -7.458], [5.883, 1.125, -7.431], [1.923, 1.11, -5.104], [0.0, 4.442, -5.104], [5.77, 1.11, -5.104], [3.846, 4.442, -5.104], [3.846, 2.221, -4.318], [1.923, 5.552, -4.318], [0.0, 2.221, -4.318], [-1.923, 5.552, -4.318], [3.846, 2.221, -1.963], [1.923, 5.552, -1.963], [0.0, 2.221, -1.963], [-1.923, 5.552, -1.963], [-1.923, 3.331, -1.178], [-3.846, 6.662, -1.178], [1.923, 3.331, -1.178], [0.0, 6.662, -1.178], [-1.923, 3.331, 1.178], [-3.846, 6.662, 1.178], [1.923, 3.331, 1.178], [0.0, 6.662, 1.178], [0.0, 4.442, 1.963], [1.923, 1.11, 1.963], [3.846, 4.442, 1.963], [5.77, 1.11, 1.963], [0.0, 4.442, 4.318], [1.923, 1.11, 4.318], [3.846, 4.442, 4.318], [5.77, 1.11, 4.318], [1.923, 5.552, 5.104], [3.846, 2.221, 5.104], [-1.923, 5.552, 5.104], [0.0, 2.221, 5.104], [-0.008, 2.213, 7.443], [-1.881, 5.448, 7.475], [1.972, 5.639, 7.474], [3.727, 2.219, 7.474], [3.834, -0.002, 8.361], [5.704, 3.175, 8.31], [1.805, 3.455, 8.302], [0.146, 0.02, 8.308], [2.013, 6.637, 10.468], [2.875, 1.8, 10.441], [-1.071, 4.959, 10.432], [5.423, 2.648, 10.635], [1.475, 3.995, 10.619], [0.765, 0.078, 10.63], [3.83, 4.457, 12.212], [-0.003, 2.241, 12.243], [2.436, 6.667, 13.534], [2.629, 2.118, 13.522], [-1.247, 4.557, 13.526], [5.122, 2.247, 15.161], [-2.607, 6.668, 15.168], [1.28, 4.421, 15.165], [3.829, 4.446, 16.755], [-0.018, 6.653, 16.735], [-0.022, 2.222, 16.76], [2.565, 2.203, 18.336], [-1.295, 4.444, 18.356], [2.507, 6.653, 18.358], [-2.606, 6.685, 19.96], [5.092, 2.232, 19.959], [1.287, 4.357, 19.977]]}}], "notes_on_the_results": {"notes": ["at electron barriers under 0.11 eV the Fermi level is inside r²SCAN's own conduction band, whose electrons may hold the barrier up", "the search could add or remove atoms at the chemical potentials given, as if from a reservoir, and the interface energy includes what that gained; had the two crystals been their only source, with pure elements left over, the same cells would give 1.64 J/m², or less if those elements reacted in turn"]}, "run_times": ["structure search with the learned potential PET-MAD (89 atoms): 501 s on 16 vCPUs (AMD EPYC).", "structure search with the learned potential PET-MAD (83 atoms): 397 s on 16 vCPUs (Intel Xeon).", "r²SCAN relaxation of a contact's cell in our DFT code (83 atoms): 53 s on 16 vCPUs (Intel Xeon).", "r²SCAN single point of a contact's cell in our DFT code (83 atoms): 50 s on 16 vCPUs (Intel Xeon).", "r²SCAN single point of the bulk semiconductor in our DFT code (2 atoms): 6 s on 16 vCPUs (AMD EPYC).", "r²SCAN single points of the bulk references in our DFT code, 2 runs (2 atoms): 3 to 4 s each on 16 vCPUs (AMD EPYC).", "r²SCAN single points of the bulk references in our DFT code, 2 runs (2 atoms): 4 to 5 s each on 8 vCPUs (AMD EPYC)."]}